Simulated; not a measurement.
{"material": "Fm-3m YP(100) on P6₃/mmc CrSb(10-10)", "family": "joints between two conductors", "design": {"substrate": "CrSb", "film": "YP", "fit": 1}, "method": "One abrupt interface between two stoichiometric slabs in vacuum, at 0 K, with the film strained to the substrate. Indices are on the axes of each space group's standard setting. Each crystal was relaxed beforehand in r²SCAN+rVV10 in VASP. The learned potential PET-MAD ranked its faces and endings, and with D3 chose the arrangement, and but for magnetic metals and some other magnets set the film's thinning and inner displacements and each slab's far face, which DFT holds as they are. r²SCAN+rVV10 in our DFT code (PAW, 480 eV, dipole correction) relaxed up to 6 Å on each side of the interface, and the same atoms of each slab alone, for up to three pairs of endings. The values are those of the pair with the highest work of separation less the cost of its two cuts, which is the potential's less what the bare slabs gain in DFT.", "check_against_measurements": {"summary": "The works were compared with published values for 30 pairs. The 6 pairs of solid elements, whose values rest on estimated surface energies, were 0.27 J/m² off (root mean square), but the 24 of a metal on a carbide, nitride or boride, mostly measured as liquid drops and then raised by 28% (the median by which the solid metals' calculated surface energies exceed their liquids' measured surface tensions), were 1.3 J/m² too high on average, and their differences hardly beat predicting none (1.15 against 1.26 J/m²). The work functions of 41 faces, nearly all of elements, were 0.31 eV off, and 0.11 eV too low on average. Works between other compounds, and the distance, are unchecked. About a fifth of the library was added after this comparison: most of its magnets, ordered alloys and semimetals, every crystal of over 24 atoms, and those with Pr, Nd or a noble gas.", "properties": {"work of separation": {"bar": "missed, with an error in a change of 1.18 J/m², against a bar of 0.45 and 1.44 for predicting no change", "least_change_taken_as_resolved": "1.45 J/m²"}, "contact potential": {"bar": "missed, with an error in a change of 0.41 eV, against a bar of 0.30 and 0.82 for predicting no change", "least_change_taken_as_resolved": "0.45 eV"}}}, "warnings": ["r²SCAN often makes a magnetic metal's moments too large, as it may CrSb's.", "Nothing tests how far the two crystals would react in time, or whether this interface could be grown. Other faces, endings or oxygen contents can give very different values."], "caution": "Some of these results are doubtful; see the notes after them.", "substrate": {"formula": "CrSb", "space_group": "P6_3/mmc", "lattice_lengths_A": [4.161, 4.161, 5.501], "face": "(10-10)", "cells_in_the_ending": 1, "outer_planes_before_relaxing": "Sb, Cr₂ at 1.2 Å, Sb at 2.4 Å", "on_the_relaxed_bare_face": "each element's outermost atom lies at a depth of 0.0 Å for Sb and 1.1 Å for Cr", "space_group_note": "The group is that without the spins. The cell was relaxed in a magnetic order of lower symmetry.", "bare_work_function_eV": 5.01}, "film": {"formula": "YP", "space_group": "Fm-3m", "lattice_lengths_A": [5.67, 5.67, 5.67], "face": "(100)", "cells_in_the_ending": 1, "outer_planes_before_relaxing": "YP, YP at 2.8 Å", "on_the_relaxed_bare_face": "each element's outermost atom lies at a depth of 0.0 Å for P and 0.1 Å for Y", "note": "The lattice lengths are the unstrained crystal's, and the bare levels the strained film's.", "bare_work_function_eV": 4.11}, "fit": "4 cells of YP(100) on 3 of CrSb(10-10), with [011] along [1-210], in 68.7 Å² and 88 atoms; the film is strained by +3.8% and +2.9% in the plane and −0.7% along its normal", "values": {"work_of_separation_J_per_m2": 1.0, "shortest_distance_across_A": 2.51, "contact_potential_eV": -0.9}, "standard_errors": {"contact_potential_eV": 0.06}, "definitions": {"work_of_separation_J_per_m2": "The energy to part the interface into two relaxed slabs, with the film still strained.", "shortest_distance_across_A": "The shortest distance between an atom of the substrate and one of the film.", "contact_potential_eV": "The film's work function less the substrate's, on the bare faces that join.", "standard_errors": "Rough allowances for tied endings, a field in a slab, charge in r²SCAN's bands or a semimetal's gap on the k-mesh. They aren't statistical, and leave out the method's own error."}, "search": ["the learned potential PET-MAD, with D3's dispersion, relaxed 32 placings, and has a work of separation of 0.89 J/m² for this one", "CrSb ends, before relaxing and in one cell of its face, in Sb, Cr₂ at 1.2 Å, Sb at 2.4 Å", "YP ends, before relaxing and in one cell of its face, in YP, YP at 2.8 Å", "the potential has no spin, and was given V in place of Cr", "in the search, magnetic CrSb kept its bulk's structure throughout"], "other_endings": [], "bonding": "shortest distance across 2.51 Å (P–Sb, the film's atom first); contacts within 1.17 times their covalent radii and 0.7 Å of both atoms' shortest: P–Sb 4.4 per nm² at 2.51–2.66 Å, Y–Sb 5.8 per nm² at 3.31–3.32 Å, Y–Cr 5.8 per nm² at 3.53–3.55 Å", "magnetism": ["bulk CrSb is antiferromagnetic, with 3.4 µB on Cr, which came lowest from 6 collinear starts in VASP's r²SCAN before it was relaxed, by 107 meV for each magnetic atom; longer and non-collinear orders weren't tried, and the real crystal's may differ", "in our DFT code's spheres, which differ from VASP's, its magnetic atoms nearest the interface have 3.3 to 3.5 µB on Cr, against 3.4 µB on Cr at the bare face; inside the slab they have 3.2 µB on Cr", "CrSb's cells are counted as magnetic ones, and its slab's moments needn't cancel", "with spins started as in the bulk, the joined cell has 0.0 µB, and its parts 0.0"], "moments_of_the_structures_atoms_bohr_magnetons": [0.0, 3.42, -3.42, -0.0, -0.0, 3.21, -3.21, -0.0, 0.0, 3.16, -3.17, -0.0, 0.0, 3.34, -3.29, -0.0, -0.0, 3.42, -3.42, 0.0, 0.0, 3.21, -3.21, -0.0, -0.0, 3.17, -3.16, -0.01, -0.0, 3.29, -3.34, 0.02, 0.0, 3.42, -3.42, -0.0, -0.0, 3.21, -3.21, 0.0, -0.0, 3.18, -3.18, 0.01, 0.0, 3.53, -3.53, -0.02, 0.0, 0.0, -0.0, 0.0, -0.0, 0.0, 0.0, 0.0, -0.02, 0.0, -0.0, -0.0, 0.0, -0.0, 0.0, -0.0, 0.01, -0.0, 0.02, -0.02, 0.0, -0.0, -0.0, -0.0, 0.0, 0.0, -0.0, -0.0, 0.02, -0.0, -0.0, 0.0, -0.0, 0.0, -0.0, 0.0, -0.01, 0.0, -0.02, 0.02], "structure": {"cell_A": [[4.161, 0.0, 0.0], [0.0, 16.503, 0.0], [0.0, 0.0, 40.32]], "symbols": "Sb Cr Cr Sb Sb Cr Cr Sb Sb Cr Cr Sb Sb Cr Cr Sb Sb Cr Cr Sb Sb Cr Cr Sb Sb Cr Cr Sb Sb Cr Cr Sb Sb Cr Cr Sb Sb Cr Cr Sb Sb Cr Cr Sb Sb Cr Cr Sb Y P Y P Y P Y P Y P Y P Y P Y P Y P Y P Y P Y P Y P Y P Y P Y P Y P Y P Y P Y P", "substrate_atoms": 48, "positions_from_the_learned_potential_A": [[0.0, 1.38, 6.76], [2.08, 0.0, 7.96], [2.08, 2.75, 7.96], [4.16, 4.13, 9.16], [2.08, 1.38, 10.36], [4.16, 0.0, 11.56], [4.16, 2.75, 11.56], [2.08, 4.13, 12.76], [0.0, 1.38, 13.96], [2.08, 0.0, 15.17], [2.08, 2.75, 15.17], [4.16, 4.13, 16.37], [2.08, 1.38, 17.57], [0.0, 0.0, 18.77], [0.0, 2.75, 18.77], [2.08, 4.13, 19.97], [0.0, 6.88, 6.76], [2.08, 5.5, 7.96], [2.08, 8.25, 7.96], [4.16, 9.63, 9.16], [2.08, 6.88, 10.36], [4.16, 5.5, 11.56], [4.16, 8.25, 11.56], [2.08, 9.63, 12.76], [0.0, 6.88, 13.96], [2.08, 5.5, 15.17], [2.08, 8.25, 15.17], [4.16, 9.63, 16.37], [2.08, 6.88, 17.57], [0.0, 5.5, 18.77], [0.0, 8.25, 18.77], [2.08, 9.63, 19.97], [0.0, 12.38, 6.76], [2.08, 11.0, 7.96], [2.08, 13.75, 7.96], [4.16, 15.13, 9.16], [2.08, 12.38, 10.36], [4.16, 11.0, 11.56], [4.16, 13.75, 11.56], [2.08, 15.13, 12.76], [0.0, 12.38, 13.96], [2.08, 11.0, 15.17], [2.08, 13.75, 15.17], [4.16, 15.13, 16.37], [2.08, 12.38, 17.57], [0.0, 11.0, 18.77], [0.0, 13.75, 18.77], [2.08, 15.13, 19.97], [0.02, 14.44, 33.44], [2.1, 12.37, 33.56], [2.1, 12.37, 30.75], [0.02, 14.44, 30.71], [0.02, 14.44, 27.92], [2.1, 12.37, 27.92], [2.1, 12.37, 25.13], [0.02, 14.45, 25.12], [0.01, 14.33, 22.34], [2.09, 12.38, 22.4], [0.02, 10.31, 33.44], [2.1, 8.25, 33.56], [2.1, 8.25, 30.75], [0.02, 10.31, 30.71], [0.02, 10.31, 27.92], [2.1, 8.25, 27.92], [2.1, 8.27, 25.11], [0.02, 10.3, 25.12], [0.01, 10.42, 22.34], [2.1, 8.24, 22.28], [0.02, 6.19, 33.44], [2.1, 4.12, 33.56], [2.1, 4.12, 30.75], [0.02, 6.18, 30.71], [0.02, 6.18, 27.92], [2.1, 4.12, 27.92], [2.1, 4.12, 25.16], [0.02, 6.21, 25.04], [0.02, 6.19, 22.19], [2.1, 4.12, 22.49], [0.02, 2.06, 33.44], [2.1, 16.5, 33.56], [2.1, 16.5, 30.75], [0.02, 2.06, 30.71], [0.02, 2.06, 27.92], [2.1, 16.5, 27.92], [2.1, 16.48, 25.11], [0.02, 2.04, 25.04], [0.02, 2.05, 22.19], [2.09, 0.01, 22.28]], "relaxed_positions_A": [[0.0, 1.38, 6.76], [2.08, 0.0, 7.96], [2.08, 2.75, 7.96], [4.16, 4.13, 9.16], [2.08, 1.38, 10.36], [4.16, 0.0, 11.56], [4.16, 2.75, 11.56], [2.08, 4.13, 12.76], [0.0, 1.38, 13.96], [2.08, 0.0, 15.16], [2.08, 2.75, 15.13], [4.16, 4.13, 16.32], [2.08, 1.4, 17.53], [0.0, 0.1, 18.76], [-0.0, 2.73, 18.73], [2.08, 4.13, 19.81], [0.0, 6.88, 6.76], [2.08, 5.5, 7.96], [2.08, 8.25, 7.96], [4.16, 9.63, 9.16], [2.08, 6.88, 10.36], [4.16, 5.5, 11.56], [4.16, 8.25, 11.56], [2.08, 9.63, 12.76], [0.0, 6.88, 13.96], [2.08, 5.5, 15.13], [2.08, 8.25, 15.16], [4.16, 9.62, 16.36], [2.08, 6.86, 17.53], [-0.0, 5.52, 18.73], [0.0, 8.15, 18.76], [2.08, 9.51, 19.9], [0.0, 12.38, 6.76], [2.08, 11.0, 7.96], [2.08, 13.75, 7.96], [4.16, 15.13, 9.16], [2.08, 12.38, 10.36], [4.16, 11.0, 11.56], [4.16, 13.75, 11.56], [2.08, 15.13, 12.76], [0.0, 12.38, 13.96], [2.08, 11.01, 15.19], [2.08, 13.74, 15.19], [4.16, 15.13, 16.36], [2.08, 12.38, 17.66], [0.0, 10.99, 18.82], [0.0, 13.77, 18.82], [2.08, 15.24, 19.9], [0.01, 14.44, 33.38], [2.09, 12.38, 33.5], [2.09, 12.38, 30.69], [0.01, 14.44, 30.66], [0.01, 14.44, 27.86], [2.09, 12.37, 27.86], [2.09, 12.37, 25.09], [0.01, 14.45, 25.06], [0.01, 14.33, 22.32], [2.09, 12.37, 22.33], [0.01, 10.32, 33.38], [2.09, 8.25, 33.5], [2.09, 8.25, 30.69], [0.01, 10.31, 30.66], [0.01, 10.31, 27.86], [2.09, 8.25, 27.86], [2.09, 8.28, 25.07], [0.01, 10.3, 25.06], [0.01, 10.42, 22.32], [2.1, 8.23, 22.23], [0.01, 6.19, 33.38], [2.09, 4.13, 33.5], [2.09, 4.13, 30.69], [0.01, 6.19, 30.66], [0.01, 6.19, 27.86], [2.09, 4.12, 27.86], [2.09, 4.12, 25.09], [0.01, 6.2, 24.99], [0.02, 6.23, 22.19], [2.1, 4.12, 22.32], [0.01, 2.06, 33.38], [2.09, 16.5, 33.5], [2.09, 16.5, 30.69], [0.01, 2.06, 30.66], [0.01, 2.06, 27.86], [2.09, 16.5, 27.86], [2.09, 16.47, 25.07], [0.01, 2.05, 24.99], [0.01, 2.01, 22.19], [2.09, 0.02, 22.23]], "largest_force_eV_per_A": 0.052}, "notes_on_the_results": {"warnings": ["YP has few states at its Fermi level, which its faces, strain or doping can therefore move, and it's calculated without spin–orbit coupling. On this k-mesh its slab shows a gap of 0.13 eV, within which that level is unsure, and the standard errors allow half of it."]}, "run_times": ["structure search with the learned potential PET-MAD and D3 (88 atoms): 110 s on 16 vCPUs (AMD EPYC).", "r²SCAN+rVV10 relaxation of a slab in our DFT code, 3 runs (40 to 88 atoms): 25 to 798 s each on 16 vCPUs (AMD EPYC, Intel Xeon).", "r²SCAN+rVV10 single point of a slab in our DFT code (88 atoms): 347 s on 60 vCPUs (AMD EPYC).", "r²SCAN+rVV10 single point of a slab in our DFT code, 2 runs (40 to 48 atoms): 56 to 216 s each on 16 vCPUs (AMD EPYC)."]}